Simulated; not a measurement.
{"formula": "CoPt6Zn", "space_group": "P4/mmm", "property": "magnetic ground state among collinear orders", "method": {"name": "r²SCAN", "program": "dft", "known_error": "On metals of V to Ni other than oxides and halides in our tests, it told rightly whether a magnet has a net moment or is an antiferromagnet in 82 of 96, made strong magnets' net moments 14% too large on average, and gave moments to 13 of 22 that have no magnetic order. Its competing phases and elements may have used any of our builds. Put on one zero, their energies agreed within 0.13 meV per atom in nine of ten, but about one magnetic run in fifty ended in another state."}, "notes": ["The moments are spins alone, and a site's is that within a sphere whose radius is about 0.4 of its atom's shortest bond.", "A label such as Pt1 counts that element's sites, in the structure's order.", "The values with spin–orbit coupling rest on a further run, with no atom moved and the spins started along c. All the others leave it out.", "The polarisation is averaged over about 0.1 eV.", "Moments that are too large can reverse the polarisation's sign, as they do in iron.", "In our tests r²SCAN made most magnetic metals' net moments too large, a few by over half. A weak moment can be several times too large, and even a large one may not be real."], "caution": "Some of these results are doubtful; see the notes after them.", "structure": {"cell": {"a": 3.878, "c": 7.775}, "sites": [["Co", "1a", 0, 0, 0], ["Pt", "1c", 0.5, 0.5, 0], ["Pt", "1d", 0.5, 0.5, 0.5], ["Pt", "4i", 0, 0.5, 0.2468], ["Zn", "1b", 0, 0, 0.5]], "relaxed_in": "r²SCAN", "starting_structure": "a calculated one from the Alexandria database"}, "values": {"magnetic_order": "ferromagnetic", "kind_of_order_is_decided_in_this_method": false, "net_moment_μB_per_formula_unit": 3.04, "magnetisation_T": 0.3, "site_moments_μB": {"Co": 2.32, "Pt1": 0.19, "Pt2": 0.1, "Pt3": 0.15}, "spin_polarisation_at_fermi_level_percent": 11, "with_spin_orbit": {"sizes_of_spin_moments_μB": {"Co": 2.34, "Pt": {"from": 0.13, "to": 0.25}}, "net_spin_moment_μB_per_formula_unit": 3.34}, "without_it_on_the_same_k_points": {"sizes_of_spin_moments_μB": {"Co": 2.35, "Pt": {"from": 0.15, "to": 0.26}}, "net_spin_moment_μB_per_formula_unit": 3.47}, "list_of_orders": [{"order": "parallel spins", "energy_meV_per_magnetic_atom": 0}, {"order": "spins opposed in all of the Co–Co pairs at 3.88 Å and none at 7.77 Å", "energy_meV_per_magnetic_atom": 4.4}, {"order": "spins opposed in all of the Co–Co pairs at 3.88 Å and half at 7.77 Å", "energy_meV_per_magnetic_atom": 18.1}, {"order": "spins opposed in all of the Co–Co pairs at 3.88 Å and all at 7.77 Å", "energy_meV_per_magnetic_atom": 38}]}, "ground_state": {"method": "r²SCAN", "program": "dft", "energy_above_hull_meV_per_atom": 0}, "notes_on_the_results": {"notes": ["By their coarse meshes of k-points, the list's energies can be several meV off.", "The magnetic order is undecided, since the lowest states are too close to rank with confidence. One of them has opposed spins and no net moment, and the values are for another.", "This is the lowest state found from eight collinear starts. The list's distances and energies, per Co, are from rougher runs with fewer k-points, on the structure relaxed from parallel spins. With the full k-points, and relaxed only where that promised a gain, the best other state lies 1.4 meV per Co higher. The list leaves out further states, from +52 up."]}}